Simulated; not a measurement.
{"material": "amorphous Bi₅₀Zr₅₀ oxide", "nominal_atomic_percent": {"Bi": 18.18, "O": 63.64, "Zr": 18.18}, "how_its_cells_were_made": "The learned potential PET-MAD-S 1.6 cooled 6 melts of about 99 atoms (starting temperature 4000 to 4400 K) at 87 to 97 K/ps, with its pressure corrected to DFT's, to 45% of their starting temperature, and then to 300 K in a few ps. VASP, in r²SCAN+rVV10 without spin, then relaxed each glass's atoms and volume at 0 K. Springs kept the hot anions from pairing. So fast a quench leaves more disorder than a real glass has, and the composition may really crystallise or unmix.", "cell": "Number 4 of 6. One cell's values scatter about the glass's.", "atoms_in_the_cell": {"Bi": 18, "O": 63, "Zr": 18}, "structure": {"method": "A learned potential's quench, last relaxed in r²SCAN+rVV10 by our DFT code.", "cubic_cell_side_angstrom": 11.776, "positions_angstrom": {"Bi": [[3.35, 5.98, 10.2], [5.84, 3.2, 5.56], [7.26, 4.17, 2.42], [10.57, 9.91, 1.33], [8.98, 10.54, 4.45], [1.18, 3.1, 8.38], [11.58, 11.12, 7.11], [8.42, 4.92, 8.12], [1.33, 7.25, 1.38], [1.89, 4.34, 3.58], [9.56, 2.27, 5.6], [7.61, 7.77, 1.68], [3.35, 9.6, 7.61], [3.44, 6.06, 6.47], [4.73, 9.29, 11.59], [0.49, 8.28, 4.65], [3.8, 0.57, 9.82], [3.02, 10.12, 3.22]], "O": [[9.12, 4.6, 5.77], [10.57, 9.39, 5.5], [1.83, 9.98, 4.92], [8.59, 5.76, 2.73], [1.49, 5.23, 5.58], [11.01, 5.26, 10.44], [8.77, 2.2, 3.64], [4.68, 4.42, 10.79], [0.81, 6.19, 3.2], [9.27, 8.88, 11.3], [5.4, 8.46, 1.65], [10.24, 6.58, 4.41], [10.77, 6.94, 1.23], [4.09, 8.68, 9.39], [11.28, 4.04, 4.09], [6.5, 4.22, 7.33], [3.5, 5.37, 2.66], [6.7, 9.53, 10.41], [3.98, 4.23, 5.73], [0.18, 7.7, 10.62], [5.22, 1.98, 7.28], [1.51, 8.08, 8.46], [11.31, 0.98, 8.42], [0.44, 8.96, 2.53], [0.15, 10.8, 10.81], [4.73, 11.26, 8.24], [7.71, 1.72, 6.37], [5.74, 1.57, 9.88], [6.76, 7.56, 3.66], [4.75, 9.89, 4.3], [5.37, 7.22, 10.94], [2.14, 10.82, 8.91], [7.8, 0.16, 8.96], [6.67, 10.72, 6.07], [9.26, 11.73, 11.0], [9.1, 9.1, 2.66], [6.09, 5.76, 1.48], [8.18, 8.5, 5.44], [0.46, 4.5, 1.3], [10.21, 9.96, 8.3], [1.7, 5.09, 9.05], [3.28, 2.48, 9.05], [5.38, 8.29, 7.15], [7.07, 6.27, 9.3], [4.66, 7.09, 4.95], [10.2, 0.15, 5.73], [10.0, 11.59, 2.61], [6.7, 4.95, 4.32], [9.62, 2.53, 10.36], [8.22, 6.62, 6.89], [8.37, 5.88, 11.71], [11.27, 4.63, 7.7], [4.39, 5.45, 8.46], [2.51, 9.0, 11.76], [7.85, 8.97, 8.25], [9.89, 7.13, 8.97], [9.73, 3.72, 1.45], [11.14, 1.6, 0.63], [7.06, 3.69, 10.04], [0.63, 2.56, 10.34], [7.75, 1.64, 0.74], [11.26, 7.1, 6.83], [2.96, 8.05, 2.82]], "Zr": [[1.34, 9.32, 10.18], [8.22, 6.36, 4.82], [11.18, 5.25, 5.78], [11.07, 0.81, 10.44], [6.5, 5.46, 11.11], [9.45, 1.62, 1.8], [6.05, 8.86, 5.35], [5.25, 3.4, 8.88], [6.51, 0.37, 7.41], [4.71, 6.89, 2.96], [10.67, 5.3, 2.57], [11.16, 3.65, 11.63], [0.12, 6.5, 8.75], [8.57, 10.14, 9.81], [7.83, 1.68, 10.53], [9.48, 8.29, 7.15], [9.96, 6.95, 11.08], [6.17, 8.05, 8.99]]}}, "density": {"method": "The volume that VASP's r²SCAN+rVV10 gave after the learned potential's quench.", "known_error": "It was 4% from the measured density (root mean square) in 45 oxide glasses and dense films.", "caution": "Some of these results are doubtful; see the notes after them.", "g_per_cm3": 6.52, "notes_on_the_results": {"caution": ["In this cell, 7.2% of the volume lies over 2.2 Å from any atom, where another cell of this glass has 1%. Such holes can put the density, the conductivity and the dielectric constants far under a dense film's."]}}, "thermal_conductivity": {"method": "Calculated by the harmonic theory of Allen and Feldman, in r²SCAN+rVV10 without spin, by our plane-wave PAW DFT code. That relaxed the cell's atoms again at its volume, to 0.003 eV/Å, and found its force constants by perturbation theory, at 500 eV and Γ. They were interpolated to 4×4×4 wavevectors, with the long-ranged forces of the Born charges. A mode's diffusivity sums its couplings to the others by the heat flux, and we gave that sum's delta function a Gaussian's standard deviation of 0.98 meV, which is four spacings of the lower half of the modes. The modes have Bose–Einstein statistics, and the structure is frozen at every temperature. Anharmonicity, the long free paths of sound waves, any electrons' heat and a film's interfaces are left out.", "known_error": "It usually reads low, and it failed its check on films. For about 55 bulk oxide glasses at room temperature, it gave a median 0.8 of the measured value, and 0.65 to 1.1 for eight in ten. About a quarter of those were measured as diffusivities, which we multiplied by our own heat capacities. For 19 oxide and nitride films the median was 0.8 too, but that range was 0.5 to 1.6, and it predicted the changes between one laboratory's films no better than assuming none. In–Zn and In–Ga–Zn oxides read 0.45 to 0.75, and no oxide of Hf or Zr could be checked. Other temperatures are nearly unchecked, and the cold values can be much lower still, as Si₃N₄'s was at 100 K.", "at_300_k_w_per_m_k": 0.597, "along_x_y_and_z_at_300_k_w_per_m_k": [0.588, 0.6, 0.602], "by_temperature_w_per_m_k": {"100 K": 0.296, "150 K": 0.413, "200 K": 0.498, "250 K": 0.557, "300 K": 0.597, "400 K": 0.645, "500 K": 0.671, "600 K": 0.686}}, "dielectric_response": {"method": "Perturbation theory in r²SCAN+rVV10 by our DFT code, on a shifted 2×2×2 mesh, with the ions' part from the harmonic modes at Γ. One soft mode can dominate that part in a cell.", "known_error": "These weren't themselves checked against measurements. In 356 oxide cells both constants were a median 2% above those of a method in VASP, whose static constant erred by about 25% against measured oxides. That one was 1.6 to 1.8 times too high for five of nine films with much La or Zr, and only 0.4 to 0.6 of the four highest measured constants, those of Nb₂O₅, SrTa₂O₆, LaLuO₃ and a bismuth borate.", "electronic_dielectric_constant": 4.54, "static_dielectric_constant": 22.4, "mean_born_charges_e": {"Bi": 3.92, "O": -2.57, "Zr": 5.06}}, "run_times": ["r²SCAN+rVV10 relaxation, perturbation theory with a field and Allen–Feldman sums in our DFT code (99 atoms): 812 s on 16 vCPUs (AMD EPYC)."]}